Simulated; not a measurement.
{"formula": "Ba3Nb2O2(PO4)4", "space_group": "P-1", "property": "infrared spectrum", "method": {"name": "r²SCAN, from the harmonic vibrations at Γ and the Born charges", "program": "dft", "known_error": "In our tests of r²SCAN on 200 measured infrared and Raman lines of 41 crystals, half of the frequencies were within 1.6% and nine in ten within 7%, soft ones worst, but no intensity was compared with a measurement."}, "notes": ["By symmetry, the optical modes are 39Ag, seen in Raman spectra alone; and 39Au, seen in infrared spectra alone.", "Only a few kinds of bond are examined in naming a mode's motion, so it may also stretch others.", "The lines are at their harmonic, transverse frequencies. Stability away from Γ wasn't calculated. Intensities are areas, averaged over directions and for a mole of the formula as it's written. A relative one has the largest as 100, and is null where symmetry forbids the line. Only the main shares of the kinetic energy are given.", "The remaining notes are on the crystal's structure and ground state.", "In a wide-gap oxide of Ti, V, Nb, Ta, Mo or W, the gap in r²SCAN is typically 0 to 15% below the measured edge of absorption, by our tests."], "structure": {"cell": {"a": 4.943, "b": 8.986, "c": 9.564, "alpha": 87.42, "beta": 79.97, "gamma": 78.92}, "sites": [["Ba", "1a", 0, 0, 0], ["Ba", "2i", 0.5056, 0.7706, 0.4067], ["Nb", "2i", 0.2339, 0.6162, 0.7714], ["P", "2i", 0.2034, 0.6306, 0.1396], ["P", "2i", 0.3188, 0.1232, 0.2793], ["O", "2i", 0.034, 0.7525, 0.2406], ["O", "2i", 0.0462, 0.1871, 0.2169], ["O", "2i", 0.0652, 0.4902, 0.1396], ["O", "2i", 0.249, 0.0676, 0.4304], ["O", "2i", 0.232, 0.5691, 0.5956], ["O", "2i", 0.2558, 0.6919, 0.9878], ["O", "2i", 0.4677, 0.2608, 0.2865], ["O", "2i", 0.4881, 0.5718, 0.1913], ["O", "2i", 0.4935, 0.0011, 0.1797]], "relaxed_in": "r²SCAN", "starting_structure": "a measured one from the Crystallography Open Database"}, "values": {"infrared_active_lines": 39, "strongest_line_cm-1": 896, "its_intensity_km_per_mol": 4628, "total_intensity_km_per_mol": 24960, "highest_polar_longitudinal_frequency_cm-1": 1185, "lines": [{"frequency_cm-1": 45, "symmetry": "Ag", "relative_intensity": null, "raman_active": true, "kinetic_energy": "Ba 76%"}, {"frequency_cm-1": 56, "symmetry": "Au", "relative_intensity": 0, "raman_active": false, "kinetic_energy": "Ba 88%"}, {"frequency_cm-1": 58, "symmetry": "Ag", "relative_intensity": null, "raman_active": true, "kinetic_energy": "O 38%, Ba 37%, Nb 19%"}, {"frequency_cm-1": 64, "symmetry": "Au", "relative_intensity": 2, "raman_active": false, "kinetic_energy": "Ba 56%, O 24%"}, {"frequency_cm-1": 72, "symmetry": "Ag", "relative_intensity": null, "raman_active": true, "kinetic_energy": "O 41%, Ba 23%, Nb 22%"}, {"frequency_cm-1": 73, "symmetry": "Au", "relative_intensity": 0, "raman_active": false, "kinetic_energy": "Ba 81%"}, {"frequency_cm-1": 86, "symmetry": "Ag", "relative_intensity": null, "raman_active": true, "kinetic_energy": "Ba 68%, O 22%"}, {"frequency_cm-1": 90, "symmetry": "Au", "relative_intensity": 3, "raman_active": false, "kinetic_energy": "Ba 65%, O 19%"}, {"frequency_cm-1": 101, "symmetry": "Ag", "relative_intensity": null, "raman_active": true, "kinetic_energy": "O 42%, Ba 40%"}, {"frequency_cm-1": 107, "symmetry": "Au", "relative_intensity": 2, "raman_active": false, "kinetic_energy": "O 60%, Ba 32%"}, {"frequency_cm-1": 110, "symmetry": "Ag", "relative_intensity": null, "raman_active": true, "kinetic_energy": "O 73%, Ba 17%", "motion": "turns PO₄ groups"}, {"frequency_cm-1": 118, "symmetry": "Au", "relative_intensity": 0, "raman_active": false, "kinetic_energy": "O 76%"}, {"frequency_cm-1": 121, "symmetry": "Au", "relative_intensity": 2, "raman_active": false, "kinetic_energy": "O 61%, Ba 32%"}, {"frequency_cm-1": 130, "symmetry": "Au", "relative_intensity": 3, "raman_active": false, "kinetic_energy": "Ba 48%, O 45%"}, {"frequency_cm-1": 137, "symmetry": "Au", "relative_intensity": 6, "raman_active": false, "kinetic_energy": "O 47%, Ba 39%"}, {"frequency_cm-1": 137, "symmetry": "Ag", "relative_intensity": null, "raman_active": true, "kinetic_energy": "O 65%, P 18%, Ba 16%"}, {"frequency_cm-1": 145, "symmetry": "Ag", "relative_intensity": null, "raman_active": true, "kinetic_energy": "O 54%, Nb 36%"}, {"frequency_cm-1": 150, "symmetry": "Ag", "relative_intensity": null, "raman_active": true, "kinetic_energy": "O 75%, P 17%"}, {"frequency_cm-1": 160, "symmetry": "Au", "relative_intensity": 0, "raman_active": false, "kinetic_energy": "O 76%"}, {"frequency_cm-1": 165, "symmetry": "Ag", "relative_intensity": null, "raman_active": true, "kinetic_energy": "O 74%"}, {"frequency_cm-1": 168, "symmetry": "Au", "relative_intensity": 0, "raman_active": false, "kinetic_energy": "O 82%"}, {"frequency_cm-1": 178, "symmetry": "Ag", "relative_intensity": null, "raman_active": true, "kinetic_energy": "O 87%", "motion": "turns PO₄ groups"}, {"frequency_cm-1": 191, "symmetry": "Au", "relative_intensity": 4, "raman_active": false, "kinetic_energy": "O 84%", "motion": "turns PO₄ groups"}, {"frequency_cm-1": 195, "symmetry": "Ag", "relative_intensity": null, "raman_active": true, "kinetic_energy": "O 61%, Nb 19%"}, {"frequency_cm-1": 202, "symmetry": "Ag", "relative_intensity": null, "raman_active": true, "kinetic_energy": "O 77%, Nb 19%", "motion": "turns PO₄ groups"}, {"frequency_cm-1": 202, "symmetry": "Au", "relative_intensity": 3, "raman_active": false, "kinetic_energy": "O 69%, Nb 17%"}, {"frequency_cm-1": 226, "symmetry": "Au", "relative_intensity": 2, "raman_active": false, "kinetic_energy": "O 86%"}, {"frequency_cm-1": 237, "symmetry": "Ag", "relative_intensity": null, "raman_active": true, "kinetic_energy": "O 82%", "motion": "shifts PO₄ groups"}, {"frequency_cm-1": 241, "symmetry": "Ag", "relative_intensity": null, "raman_active": true, "kinetic_energy": "O 69%, P 23%", "motion": "shifts PO₄ groups"}, {"frequency_cm-1": 241, "symmetry": "Au", "relative_intensity": 6, "raman_active": false, "kinetic_energy": "O 75%, Nb 16%"}, {"frequency_cm-1": 258, "symmetry": "Au", "relative_intensity": 36, "raman_active": false, "kinetic_energy": "O 58%, Nb 40%"}, {"frequency_cm-1": 259, "symmetry": "Ag", "relative_intensity": null, "raman_active": true, "kinetic_energy": "O 86%"}, {"frequency_cm-1": 273, "symmetry": "Au", "relative_intensity": 13, "raman_active": false, "kinetic_energy": "O 79%, Nb 16%"}, {"frequency_cm-1": 274, "symmetry": "Ag", "relative_intensity": null, "raman_active": true, "kinetic_energy": "O 68%, Nb 28%"}, {"frequency_cm-1": 288, "symmetry": "Ag", "relative_intensity": null, "raman_active": true, "kinetic_energy": "O 93%"}, {"frequency_cm-1": 300, "symmetry": "Au", "relative_intensity": 3, "raman_active": false, "kinetic_energy": "O 86%"}, {"frequency_cm-1": 314, "symmetry": "Au", "relative_intensity": 2, "raman_active": false, "kinetic_energy": "O 75%"}, {"frequency_cm-1": 323, "symmetry": "Ag", "relative_intensity": null, "raman_active": true, "kinetic_energy": "O 75%"}, {"frequency_cm-1": 348, "symmetry": "Au", "relative_intensity": 30, "raman_active": false, "kinetic_energy": "O 51%, Nb 46%"}, {"frequency_cm-1": 352, "symmetry": "Ag", "relative_intensity": null, "raman_active": true, "kinetic_energy": "O 57%, Nb 39%"}, {"frequency_cm-1": 397, "symmetry": "Au", "relative_intensity": 4, "raman_active": false, "kinetic_energy": "O 99%", "motion": "bends PO₄ groups"}, {"frequency_cm-1": 399, "symmetry": "Ag", "relative_intensity": null, "raman_active": true, "kinetic_energy": "O 98%", "motion": "bends PO₄ groups"}, {"frequency_cm-1": 408, "symmetry": "Au", "relative_intensity": 0, "raman_active": false, "kinetic_energy": "O 98%", "motion": "bends PO₄ groups"}, {"frequency_cm-1": 418, "symmetry": "Ag", "relative_intensity": null, "raman_active": true, "kinetic_energy": "O 99%", "motion": "bends PO₄ groups"}, {"frequency_cm-1": 435, "symmetry": "Au", "relative_intensity": 11, "raman_active": false, "kinetic_energy": "O 93%", "motion": "bends PO₄ groups"}, {"frequency_cm-1": 438, "symmetry": "Ag", "relative_intensity": null, "raman_active": true, "kinetic_energy": "O 92%", "motion": "bends PO₄ groups"}, {"frequency_cm-1": 461, "symmetry": "Au", "relative_intensity": 2, "raman_active": false, "kinetic_energy": "O 95%", "motion": "bends PO₄ groups"}, {"frequency_cm-1": 461, "symmetry": "Ag", "relative_intensity": null, "raman_active": true, "kinetic_energy": "O 96%", "motion": "bends PO₄ groups"}, {"frequency_cm-1": 516, "symmetry": "Au", "relative_intensity": 4, "raman_active": false, "kinetic_energy": "O 75%, P 25%", "motion": "bends PO₄ groups"}, {"frequency_cm-1": 522, "symmetry": "Au", "relative_intensity": 8, "raman_active": false, "kinetic_energy": "O 73%, P 26%", "motion": "bends PO₄ groups"}, {"frequency_cm-1": 524, "symmetry": "Ag", "relative_intensity": null, "raman_active": true, "kinetic_energy": "O 75%, P 25%", "motion": "bends PO₄ groups"}, {"frequency_cm-1": 542, "symmetry": "Ag", "relative_intensity": null, "raman_active": true, "kinetic_energy": "O 75%, P 24%", "motion": "bends PO₄ groups"}, {"frequency_cm-1": 566, "symmetry": "Ag", "relative_intensity": null, "raman_active": true, "kinetic_energy": "O 67%, P 33%", "motion": "bends PO₄ groups"}, {"frequency_cm-1": 568, "symmetry": "Au", "relative_intensity": 2, "raman_active": false, "kinetic_energy": "O 65%, P 32%", "motion": "bends PO₄ groups"}, {"frequency_cm-1": 575, "symmetry": "Au", "relative_intensity": 2, "raman_active": false, "kinetic_energy": "O 61%, P 36%", "motion": "bends PO₄ groups"}, {"frequency_cm-1": 579, "symmetry": "Ag", "relative_intensity": null, "raman_active": true, "kinetic_energy": "O 62%, P 34%", "motion": "bends PO₄ groups"}, {"frequency_cm-1": 635, "symmetry": "Au", "relative_intensity": 0, "raman_active": false, "kinetic_energy": "O 67%, P 33%", "motion": "bends PO₄ groups"}, {"frequency_cm-1": 640, "symmetry": "Au", "relative_intensity": 12, "raman_active": false, "kinetic_energy": "O 60%, P 34%", "motion": "bends PO₄ groups"}, {"frequency_cm-1": 641, "symmetry": "Ag", "relative_intensity": null, "raman_active": true, "kinetic_energy": "O 69%, P 30%", "motion": "bends PO₄ groups"}, {"frequency_cm-1": 646, "symmetry": "Ag", "relative_intensity": null, "raman_active": true, "kinetic_energy": "O 64%, P 30%", "motion": "bends PO₄ groups"}, {"frequency_cm-1": 844, "symmetry": "Au", "relative_intensity": 41, "raman_active": false, "kinetic_energy": "O 85%", "motion": "stretches Nb–O"}, {"frequency_cm-1": 887, "symmetry": "Ag", "relative_intensity": null, "raman_active": true, "kinetic_energy": "O 85%", "motion": "stretches Nb–O"}, {"frequency_cm-1": 896, "symmetry": "Au", "relative_intensity": 100, "raman_active": false, "kinetic_energy": "O 67%, P 33%", "motion": "stretches P–O antisymmetrically"}, {"frequency_cm-1": 897, "symmetry": "Ag", "relative_intensity": null, "raman_active": true, "kinetic_energy": "O 67%, P 32%", "motion": "stretches P–O antisymmetrically"}, {"frequency_cm-1": 925, "symmetry": "Au", "relative_intensity": 39, "raman_active": false, "kinetic_energy": "O 69%, P 31%", "motion": "stretches P–O antisymmetrically"}, {"frequency_cm-1": 926, "symmetry": "Ag", "relative_intensity": null, "raman_active": true, "kinetic_energy": "O 68%, P 32%", "motion": "stretches P–O antisymmetrically"}, {"frequency_cm-1": 975, "symmetry": "Au", "relative_intensity": 74, "raman_active": false, "kinetic_energy": "O 86%", "motion": "stretches P–O"}, {"frequency_cm-1": 984, "symmetry": "Ag", "relative_intensity": null, "raman_active": true, "kinetic_energy": "O 92%", "motion": "stretches P–O"}, {"frequency_cm-1": 1017, "symmetry": "Au", "relative_intensity": 4, "raman_active": false, "kinetic_energy": "O 98%", "motion": "stretches P–O symmetrically"}, {"frequency_cm-1": 1025, "symmetry": "Ag", "relative_intensity": null, "raman_active": true, "kinetic_energy": "O 95%", "motion": "stretches P–O"}, {"frequency_cm-1": 1035, "symmetry": "Au", "relative_intensity": 46, "raman_active": false, "kinetic_energy": "O 72%, P 27%", "motion": "stretches P–O"}, {"frequency_cm-1": 1037, "symmetry": "Ag", "relative_intensity": null, "raman_active": true, "kinetic_energy": "O 68%, P 32%", "motion": "stretches P–O antisymmetrically"}, {"frequency_cm-1": 1072, "symmetry": "Ag", "relative_intensity": null, "raman_active": true, "kinetic_energy": "O 62%, P 38%", "motion": "stretches P–O antisymmetrically"}, {"frequency_cm-1": 1107, "symmetry": "Au", "relative_intensity": 57, "raman_active": false, "kinetic_energy": "O 57%, P 43%", "motion": "stretches P–O antisymmetrically"}, {"frequency_cm-1": 1138, "symmetry": "Au", "relative_intensity": 5, "raman_active": false, "kinetic_energy": "O 56%, P 44%", "motion": "stretches P–O antisymmetrically"}, {"frequency_cm-1": 1145, "symmetry": "Au", "relative_intensity": 9, "raman_active": false, "kinetic_energy": "O 65%, P 35%", "motion": "stretches P–O antisymmetrically"}, {"frequency_cm-1": 1148, "symmetry": "Ag", "relative_intensity": null, "raman_active": true, "kinetic_energy": "O 59%, P 41%", "motion": "stretches P–O antisymmetrically"}, {"frequency_cm-1": 1170, "symmetry": "Ag", "relative_intensity": null, "raman_active": true, "kinetic_energy": "O 56%, P 44%", "motion": "stretches P–O antisymmetrically"}]}, "ground_state": {"method": "r²SCAN", "program": "dft", "energy_above_hull_meV_per_atom": 0, "magnetic_order": "none"}, "notes_on_the_results": {"notes": ["The Born charges, as means over directions and each element's atoms, are 2.72 for Ba, 5.57 for Nb, 3.94 for P and −1.95 for O. A line's dipole needn't follow from the mean Born charges, since their principal values run from 2.27 to 3.33 for Ba, from 2.99 to 4.54 for P and from −4.30 to −0.95 for O."]}, "run_times": {"this_property": ["r²SCAN DFPT Γ-point phonons, permittivity and Born charges with their ground state (27 atoms, 24 k-points, further k-points of its own for the field's response): 68 s on 16 vCPUs (AMD EPYC)."]}}